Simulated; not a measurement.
{"formula": "BiMgPaO6", "space_group": "P312", "property": "relaxed structure and formation energy", "method": {"name": "r²SCAN", "program": "dft", "known_error": "On compounds of Pa to Cm in our tests, with or without rVV10, it missed over 50 measured formation enthalpies by 0.07 to 0.08 eV per atom and 147 volumes by 2.2% on average. Its competing phases and elements may have used any of our builds. Put on one zero, their energies agreed within 0.13 meV per atom in nine of ten, but about one magnetic run in fifty ended in another state."}, "notes": ["A learned potential took the relaxation's first steps, and DFT finished it. No distortion of lower symmetry was looked for, except any that an order of spins or orbitals brings, so the crystal may be unstable against one.", "The values with spin–orbit coupling rest on a further run, with no atom moved. All the others leave it out. With Pa to Cm we haven't tested the coupling's effect on the formation energy against measurement, and it can differ much between functionals and between programs.", "The hull is built from a list of measured and predicted phases of these elements, in the same method. Most of those were relaxed by a learned potential and then loosely by DFT, which in a few left the potential's cell as it was.", "In our tests the cohesive energies of Th to Cm missed by up to 1 eV per atom.", "Without spin–orbit coupling, which lowers free atoms of Tl, Pb, Bi and Po, the cohesive energy is too high.", "Through its 6 O, Bi shares edges with 3 Mg, and corners with 6 Pa. Through its 6 O, Mg shares edges with 3 Bi, and corners with 6 Pa. Through its 6 O, Pa shares corners with 6 Bi and 6 Mg.", "Our list of phases has no other structure of this formula, so none was compared.", "Few compounds of Pa have been made, so a missing competing phase is likelier than usual.", "Protactinium has no stable isotope, so this crystal is radioactive.", "Where empty 5f levels set the gap, that in r²SCAN can be far narrower than a hybrid functional's, and we haven't tested it against measurement."], "values": {"formation_energy_eV_per_atom": -2.491, "energy_above_hull_meV_per_atom": 69, "cohesive_energy_eV_per_atom": 5.54, "band_gap_eV": 2.2, "gap_is_direct": false, "least_direct_gap_eV": 2.29, "density_g_per_cm3": 7.9, "volume_Å3_per_atom": 13.09, "magnetic_order": "none", "formation_energy_with_spin_orbit_eV_per_atom": -2.452, "band_gap_with_spin_orbit_eV": 2.14, "least_direct_gap_with_spin_orbit_eV": 2.2, "dimensions_of_bonding": 3, "is_polar": false, "nearest_neighbours_Å": {"Mg–O": 2.09, "Bi–O": 2.1, "Pa–O": 2.2}, "neighbours": {"Bi": "6 O at 2.10 Å [BiO₆ octahedron, angles 86 to 93°]", "Mg": "6 O at 2.09 Å [MgO₆ octahedron, angles 86 to 93°]", "Pa": "6 O at 2.20 Å [PaO₆ octahedron]", "O": "1 Mg at 2.09 Å, 1 Bi at 2.10 Å and 1 Pa at 2.20 Å"}, "shortest_distances_of_other_pairs_Å": {"Bi–Mg": 3.06, "Bi–Pa": 3.9, "Mg–Pa": 3.9}, "lowest_mixture_of_other_formulas": [{"formula": "BiPaO4", "space_group": "R-3m", "share_of_atoms": 0.667, "formation_energy_eV_per_atom": -2.845, "structure_is_from": "our own calculations"}, {"formula": "MgO", "space_group": "Fm-3m", "share_of_atoms": 0.222, "formation_energy_eV_per_atom": -2.973, "structure_is_from": "the Materials Project"}, {"formula": "O2", "space_group": "C2/m", "share_of_atoms": 0.111, "formation_energy_eV_per_atom": -0.028, "structure_is_from": "the Materials Project"}], "energy_above_that_mixture_meV_per_atom": 69}, "structure": {"cell": {"a": 5.302, "c": 4.839}, "sites": [["Bi", "1a", 0, 0, 0], ["Mg", "1c", "1/3", "2/3", 0], ["Pa", "1f", "2/3", "1/3", 0.5], ["O", "6l", 0.0052, 0.3341, 0.7627]], "relaxed_in": "r²SCAN", "before_relaxation": {"source": "a calculated one from the Alexandria database", "space_group": "P312", "cell": {"a": 5.371, "c": 4.876}, "sites": [["Bi", "1a", 0, 0, 0], ["Mg", "1c", "1/3", "2/3", 0], ["Pa", "1f", "2/3", "1/3", 0.5], ["O", "6l", 0.004, 0.3363, 0.7603]]}}, "notes_on_the_results": {"notes": ["The formation energy is relative to rhombohedral Bi, hcp Mg, tetragonal Pa and O₂ molecules.", "No moments survive from a start with parallel spins.", "The band gap is indirect, from a point near k = (0.25, 0, 0) to Γ. The least direct gap lies at a point near k = (0.2, 0, 0). Here k is in the reciprocal axes of the conventional cell."]}, "run_times": {"relaxation_and_ground_state": ["The learned potential PET-MAD, first guess at the structure, which DFT may not use (9 atoms): 16 s on 4 vCPUs (AMD EPYC).", "r²SCAN single point, 3 runs (9 atoms): from 7 s (4×4×4 k-mesh) to 13 s (392 k-points) on 4 vCPUs (Intel Xeon), summing to 31 s.", "r²SCAN relaxation (9 atoms, 96 k-points, 6 steps): 14 s on 4 vCPUs (Intel Xeon).", "r²SCAN single point with band energies, 4 runs (9 atoms, 96 k-points): from 9 s (bands at 21 k-points) to 15 s (bands at 82 k-points) on 4 vCPUs (Intel Xeon), summing to 43 s.", "r²SCAN+SOC single point with band energies (9 atoms, 4×4×4 k-mesh, bands at 12 k-points): 18 s on 4 vCPUs (Intel Xeon).", "Together these used 8.1 vCPU-minutes."]}}